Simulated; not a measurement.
{"formula": "Ir2Zn", "space_group": "Cm", "property": "Bader charges", "method": {"name": "r²SCAN, with Bader's analysis of the density", "program": "our DFT code", "known_error": "In our tests on over 100 crystals, our DFT code's and VASP's mean charges of an element differed by 0.01 e in the median, and by about 0.3 e at most, in perchlorates, where our DFT code's match a calculation with all the electrons."}, "notes": ["Sites are numbered by element in the order of the structure's list, and are given only where an element's atoms differ by 0.05 e or more.", "A Bader charge is not an oxidation state: in a salt it's usually smaller, and in an alloy it also counts how the atoms share the space.", "Our own script averages the atoms' charges, and gives any maximum of the density on a bond between two like atoms of a non-metal or metalloid to those atoms.", "Electrons between the atoms, as in an electride, count as an atom's unless the density has a maximum there.", "The values leave out spin–orbit coupling."], "caution": "The crystal's structure or ground state is in some doubt; see the notes after the results.", "structure": {"cell": {"a": 9.828, "b": 2.738, "c": 6.405, "beta": 103.19}, "sites": [["Ir", "2a", 0, 0, 0], ["Ir", "2a", 0.0654, 0, 0.6182], ["Ir", "2a", 0.3406, 0, 0.6655], ["Ir", "2a", 0.6694, 0, 0.3292], ["Zn", "2a", 0.3942, 0, 0.2826], ["Zn", "2a", 0.7242, 0, 0.9434]], "relaxed_in": "r²SCAN", "starting_structure": "a calculated one from the Alexandria database"}, "values": {"mean_charges_e": {"Ir": -0.3, "Zn": 0.59}, "charges_of_unlike_sites_e": {"Ir1": -0.38, "Ir2": -0.22, "Ir3": -0.23, "Ir4": -0.35}, "mean_basin_volumes_Å3": {"Ir": 15.8, "Zn": 10.3}}, "ground_state": {"method": "r²SCAN", "program": "our DFT code", "energy_above_hull_meV_per_atom": 38, "magnetic_order": "none"}, "notes_on_the_results": {"notes": ["The remaining notes are on the crystal's structure and ground state.", "Learned potentials relaxed some other structures of this formula and put them higher, and DFT didn't calculate them, so one may still be lower."]}, "run_times": {"this_property": ["Our DFT code, r²SCAN single point with Bader charges (6 atoms, 1,152 k-points): 45 s on 4 vCPUs (AMD EPYC)."]}}